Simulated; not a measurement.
{"formula": "La3ZrSb5", "space_group": "P6_3/mcm", "property": "surface energy and work function", "of": {"face": "(1 1 -2 0)", "termination": "Sb, with 2 La at 0.65 Å beneath it as cut"}, "method": {"name": "r²SCAN+rVV10 on a slab", "program": "dft", "known_error": "In our r²SCAN tests, work functions were 0.2 eV too low on average and up to 0.7 (37 faces of 16 crystals), and five elements' mean surface energies within 21% of measurement; compounds' are untested."}, "notes": ["The surface stress is rough: in our test on one face of a metal, it went from 0.8 to 1.9 N/m with the mesh and the thickness.", "The cut isn't flat, but goes round some atoms.", "The cut breaks 20.7 La–Sb (3.26 to 3.45 Å) and 3.8 La–La (3.90 Å) bonds per nm², for the two new faces together.", "The slab is bare and stoichiometric. A learned potential (PET-OMat) chose its cut and starting positions, from which r²SCAN+rVV10 relaxed it. A reconstruction may have been missed, and no other thickness was tried.", "The values leave out spin–orbit coupling."], "values": {"surface_energy_J_per_m2": 0.9, "work_function_eV": 3.51, "tensile_surface_stress_averaged_over_directions_N_per_m": 0.9, "outer_atoms_move_out_from_slab_middle_A": {"Sb": -0.08}}, "structure": {"cell": {"a": 9.634, "c": 6.373}, "sites": [["La", "6g", 0.3829, 0, 0.25], ["Zr", "2b", 0, 0, 0], ["Sb", "4d", "1/3", "2/3", 0], ["Sb", "6g", 0.7414, 0, 0.25]], "relaxed_in": "r²SCAN+rVV10", "starting_structure": "a calculated one from the Materials Project", "slab": {"atoms": 54, "thickness_A": 14.5, "surface_cell": {"a": 6.37, "b": 16.69, "gamma": 90.0}}}, "ground_state": {"method": "r²SCAN+rVV10", "program": "dft", "energy_above_hull_meV_per_atom": 0, "magnetic_order": "none"}, "run_times": {"this_property": ["The learned potential PET-OMat, first guess at the structure, which DFT may not use (18 atoms): 11 s on 4 vCPUs (AMD EPYC).", "The learned potential PET-OMat, screening and relaxations of candidate slabs, 4 runs: from 63 s (at most 112 atoms, 1 face) to 4.7 min (at most 112 atoms, 11 faces) on 16 vCPUs, summing to 8.5 min.", "r²SCAN+rVV10 relaxation in a fixed cell, 5 runs (cell with vacuum): from 38 s (36 atoms, 16 k-points, 6 steps) to 7.1 min (72 atoms, 12 k-points, 6 steps) on 16 vCPUs, summing to 10 min.", "r²SCAN+rVV10 single point, 7 runs: from 21 s (18 atoms, 396 k-points) to 4.0 min (72 atoms, 24 k-points, cell with vacuum) on 16 vCPUs, summing to 11 min.", "r²SCAN+rVV10 single point, 2 runs (18 atoms): 5.8 min (432 k-points) and 6.6 min (504 k-points) on 4 vCPUs (Intel Xeon).", "Together these used 8.8 vCPU-hours.", "These runs were for 5 cuts of its faces together."]}}